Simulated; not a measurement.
{"series": "the O vacancy in a stack of SiO₂ on GaN(1-100), by its depth at interface 2, GaN(1-100) under SiO₂", "what_changes": "its depth, and with it the local bonds and strain, and the potential of any built-in field, which in a glass is an accident of this small cell", "about": "These values are gathered from the members' own records, and the series may have further members that aren't given here. A pair of members is compared in the methods that have both. The methods disagree on it if two put it in opposite orders, each by more than any stated margin, and it's otherwise too close to tell if one is within that margin. Signs are counted likewise. A percentage is null where the mean size is within the margin. Agreement between methods doesn't show that they're right.", "quantities": [{"quantity": "the level +2/+1, in eV over the valence edge of GaN", "methods_and_checks": ["Plane-wave PAW DFT, with waves that fade out about a cutoff of 510 eV and end at 561, the one k-point (¼, ¼, ¼) and 0.01 eV of Gaussian smearing. The meta-GGA r²SCAN and the screened hybrid HSE06 each relaxed all the atoms, at a fixed lattice. Each cell is a periodic stack of 200 to 350 atoms or so, and a charge's images are corrected for in a model of layered dielectrics. Each charge has the lowest form that a search found near that site with the charge kept at the defect. Where a level lies outside the stack's gap, one of its charges is only metastable, and may lie several eV over a form that gives its carrier to the bands. A layer's band edges are calculated apart, in the same functional on a k-mesh, and lined up by the potential at its inner atoms. They are the bulk material's, and lack a thin layer's confinement, though a monolayer's are those of the lone sheet. A crystal's have r²SCAN's shift from spin–orbit coupling, which nothing else has, and a glass's lie in the tails of its bands. Against 10 measured levels of dangling bonds at Si and SiC under SiO₂, HSE06 was 0.58 eV off on average (28% of the gap). That failed our check, as it did no better between like cases than predicting no change. On Si its +1/0 levels were on average 0.31 eV too low (28%), and its 0/−1 levels 0.13 eV too high (12%). On SiC those of a C adatom over a second-layer C, which may not be the measured centre, were 2.01 eV too high (62%). On the hollow site, which was tried afterwards, its +1/0 level was 0.43 eV too low (13%), and its 0/−1 level 0.92 eV too high (28%). Against 46 measured levels of main-group defects in bulk crystals, placed in the middle of such stacks' channels, HSE06 gave a value for 43, and was 0.13 eV off on average (7% of the gap). That missed our marks, but beat predicting no change between like cases. Against 24 measured levels of transition metals placed likewise, HSE06 was 0.18 eV off on average (13% of the gap). That passed our check. Against 9 measured levels in insulators, which are less surely assigned, HSE06 gave a value for 7, and was 0.54 eV off on average (8% of the insulator's calculated gap), mostly too low. That missed our marks, but beat predicting no change between like cases. Against 36 measured valence offsets at insulators, HSE06 was 0.73 eV off on average (36% of their size), mostly too low. That missed our marks, but beat predicting no change between like cases. HSE06's isotropic hyperfine couplings were a median of 22% from 9 measured ones. That missed our marks, but beat predicting no change between like cases."], "members": [{"member": "5.4 Å into the amorphous SiO₂ from interface 2, GaN(1-100) under SiO₂ (at O264, which was bonded to two Si)", "note": "In HSE06 these two charges are never the lowest together.", "HSE06": 1.11, "HISS": 1.33, "TASK": 0.77, "r²SCAN": 0.42}, {"member": "4.3 Å into the amorphous SiO₂ from interface 2, GaN(1-100) under SiO₂ (at O209, which was bonded to two Si)", "note": "In HSE06 these two charges are never the lowest together. A cell of twice the area moves HSE06's energy of charge +2 by -0.23 eV, so the values aren't converged to better than that.", "HSE06": 2.79, "HISS": 3.2, "TASK": 2.25, "r²SCAN": 2.14}, {"member": "3.5 Å into the amorphous SiO₂ from interface 2, GaN(1-100) under SiO₂ (at O236, which was bonded to two Si)", "note": "In HSE06 these two charges are never the lowest together.", "HSE06": 2.63, "HISS": 3.01, "TASK": 2.14, "r²SCAN": 1.94}, {"member": "2.2 Å into the amorphous SiO₂ from interface 2, GaN(1-100) under SiO₂ (at O238, which was bonded to two Si)", "note": "In HSE06 these two charges are never the lowest together.", "HSE06": 0.95, "HISS": 1.31, "TASK": 0.64, "r²SCAN": 0.33}, {"member": "1.4 Å into the amorphous SiO₂ from interface 2, GaN(1-100) under SiO₂ (at O230, which was bonded to two Si)", "note": "In HSE06 these two charges are never the lowest together. In charge +1 the atoms ended in different forms in HSE06 and r²SCAN, so part of their difference is one of structure.", "HSE06": 2.02, "HISS": 2.26, "TASK": 1.57, "r²SCAN": 1.2}, {"member": "0.7 Å into the amorphous SiO₂ from interface 2, GaN(1-100) under SiO₂ (at O206, which was bonded to one Ga and one Si)", "note": "In HSE06 these two charges are never the lowest together. A cell of twice the area moves HSE06's energy of charge +2 by -0.37 eV and +1 by +0.18 eV, so the values aren't converged to better than that.", "HSE06": 1.88, "HISS": 2.25, "TASK": 1.31, "r²SCAN": 1.23}], "agreement": {"margin": 0.05, "HISS against HSE06": {"on_each_member's_sign": {"agree": 6, "disagree": 0}, "on_each_pair's_order": {"agree": 13, "disagree": 0, "too_close_to_tell": 2}, "mean_difference": 0.33, "mean_absolute_difference_as_percent_of_the_mean_size": 17.4, "mean_absolute_difference_in_changes_between_members_as_percent_of_their_mean_size": 9.9}, "TASK against HSE06": {"on_each_member's_sign": {"agree": 6, "disagree": 0}, "on_each_pair's_order": {"agree": 15, "disagree": 0}, "mean_difference": -0.45, "mean_absolute_difference_as_percent_of_the_mean_size": 23.7, "mean_absolute_difference_in_changes_between_members_as_percent_of_their_mean_size": 14.0}, "r²SCAN against HSE06": {"on_each_member's_sign": {"agree": 6, "disagree": 0}, "on_each_pair's_order": {"agree": 14, "disagree": 0, "too_close_to_tell": 1}, "mean_difference": -0.687, "mean_absolute_difference_as_percent_of_the_mean_size": 36.2, "mean_absolute_difference_in_changes_between_members_as_percent_of_their_mean_size": 8.3}}}, {"quantity": "the level +2/0, in eV over the valence edge of GaN", "methods_and_checks": ["Plane-wave PAW DFT, with waves that fade out about a cutoff of 510 eV and end at 561, the one k-point (¼, ¼, ¼) and 0.01 eV of Gaussian smearing. The meta-GGA r²SCAN and the screened hybrid HSE06 each relaxed all the atoms, at a fixed lattice. Each cell is a periodic stack of 200 to 350 atoms or so, and a charge's images are corrected for in a model of layered dielectrics. Each charge has the lowest form that a search found near that site with the charge kept at the defect. Where a level lies outside the stack's gap, one of its charges is only metastable, and may lie several eV over a form that gives its carrier to the bands. A layer's band edges are calculated apart, in the same functional on a k-mesh, and lined up by the potential at its inner atoms. They are the bulk material's, and lack a thin layer's confinement, though a monolayer's are those of the lone sheet. A crystal's have r²SCAN's shift from spin–orbit coupling, which nothing else has, and a glass's lie in the tails of its bands. Against 10 measured levels of dangling bonds at Si and SiC under SiO₂, HSE06 was 0.58 eV off on average (28% of the gap). That failed our check, as it did no better between like cases than predicting no change. On Si its +1/0 levels were on average 0.31 eV too low (28%), and its 0/−1 levels 0.13 eV too high (12%). On SiC those of a C adatom over a second-layer C, which may not be the measured centre, were 2.01 eV too high (62%). On the hollow site, which was tried afterwards, its +1/0 level was 0.43 eV too low (13%), and its 0/−1 level 0.92 eV too high (28%). Against 46 measured levels of main-group defects in bulk crystals, placed in the middle of such stacks' channels, HSE06 gave a value for 43, and was 0.13 eV off on average (7% of the gap). That missed our marks, but beat predicting no change between like cases. Against 24 measured levels of transition metals placed likewise, HSE06 was 0.18 eV off on average (13% of the gap). That passed our check. Against 9 measured levels in insulators, which are less surely assigned, HSE06 gave a value for 7, and was 0.54 eV off on average (8% of the insulator's calculated gap), mostly too low. That missed our marks, but beat predicting no change between like cases. Against 36 measured valence offsets at insulators, HSE06 was 0.73 eV off on average (36% of their size), mostly too low. That missed our marks, but beat predicting no change between like cases. HSE06's isotropic hyperfine couplings were a median of 22% from 9 measured ones. That missed our marks, but beat predicting no change between like cases."], "members": [{"member": "5.4 Å into the amorphous SiO₂ from interface 2, GaN(1-100) under SiO₂ (at O264, which was bonded to two Si)", "HSE06": 0.69, "HISS": 1.01, "TASK": 0.34, "r²SCAN": 0.11}, {"member": "4.3 Å into the amorphous SiO₂ from interface 2, GaN(1-100) under SiO₂ (at O209, which was bonded to two Si)", "note": "A cell of twice the area moves HSE06's energy of charge +2 by -0.23 eV, so the values aren't converged to better than that.", "HSE06": 2.31, "HISS": 2.7, "TASK": 2.01, "r²SCAN": 1.78}, {"member": "3.5 Å into the amorphous SiO₂ from interface 2, GaN(1-100) under SiO₂ (at O236, which was bonded to two Si)", "HSE06": 2.09, "HISS": 2.57, "TASK": 1.47, "r²SCAN": 1.47}, {"member": "2.2 Å into the amorphous SiO₂ from interface 2, GaN(1-100) under SiO₂ (at O238, which was bonded to two Si)", "HSE06": 0.94, "HISS": 1.32, "TASK": 0.63, "r²SCAN": 0.41}, {"member": "1.4 Å into the amorphous SiO₂ from interface 2, GaN(1-100) under SiO₂ (at O230, which was bonded to two Si)", "note": "In charge +1 the atoms ended in different forms in HSE06 and r²SCAN, so part of their difference is one of structure.", "HSE06": 1.6, "HISS": 1.95, "TASK": 1.17, "r²SCAN": 0.94}, {"member": "0.7 Å into the amorphous SiO₂ from interface 2, GaN(1-100) under SiO₂ (at O206, which was bonded to one Ga and one Si)", "note": "A cell of twice the area moves HSE06's energy of charge +2 by -0.37 eV and +1 by +0.18 eV, so the values aren't converged to better than that.", "HSE06": 1.47, "HISS": 1.84, "TASK": 1.07, "r²SCAN": 0.92}], "agreement": {"margin": 0.05, "HISS against HSE06": {"on_each_member's_sign": {"agree": 6, "disagree": 0}, "on_each_pair's_order": {"agree": 15, "disagree": 0}, "mean_difference": 0.382, "mean_absolute_difference_as_percent_of_the_mean_size": 25.2, "mean_absolute_difference_in_changes_between_members_as_percent_of_their_mean_size": 8.0}, "TASK against HSE06": {"on_each_member's_sign": {"agree": 6, "disagree": 0}, "on_each_pair's_order": {"agree": 15, "disagree": 0}, "mean_difference": -0.402, "mean_absolute_difference_as_percent_of_the_mean_size": 26.5, "mean_absolute_difference_in_changes_between_members_as_percent_of_their_mean_size": 17.2}, "r²SCAN against HSE06": {"on_each_member's_sign": {"agree": 6, "disagree": 0}, "on_each_pair's_order": {"agree": 14, "disagree": 0, "too_close_to_tell": 1}, "mean_difference": -0.578, "mean_absolute_difference_as_percent_of_the_mean_size": 38.1, "mean_absolute_difference_in_changes_between_members_as_percent_of_their_mean_size": 8.1}}}, {"quantity": "the level +1/0, in eV over the valence edge of GaN", "methods_and_checks": ["Plane-wave PAW DFT, with waves that fade out about a cutoff of 510 eV and end at 561, the one k-point (¼, ¼, ¼) and 0.01 eV of Gaussian smearing. The meta-GGA r²SCAN and the screened hybrid HSE06 each relaxed all the atoms, at a fixed lattice. Each cell is a periodic stack of 200 to 350 atoms or so, and a charge's images are corrected for in a model of layered dielectrics. Each charge has the lowest form that a search found near that site with the charge kept at the defect. Where a level lies outside the stack's gap, one of its charges is only metastable, and may lie several eV over a form that gives its carrier to the bands. A layer's band edges are calculated apart, in the same functional on a k-mesh, and lined up by the potential at its inner atoms. They are the bulk material's, and lack a thin layer's confinement, though a monolayer's are those of the lone sheet. A crystal's have r²SCAN's shift from spin–orbit coupling, which nothing else has, and a glass's lie in the tails of its bands. Against 10 measured levels of dangling bonds at Si and SiC under SiO₂, HSE06 was 0.58 eV off on average (28% of the gap). That failed our check, as it did no better between like cases than predicting no change. On Si its +1/0 levels were on average 0.31 eV too low (28%), and its 0/−1 levels 0.13 eV too high (12%). On SiC those of a C adatom over a second-layer C, which may not be the measured centre, were 2.01 eV too high (62%). On the hollow site, which was tried afterwards, its +1/0 level was 0.43 eV too low (13%), and its 0/−1 level 0.92 eV too high (28%). Against 46 measured levels of main-group defects in bulk crystals, placed in the middle of such stacks' channels, HSE06 gave a value for 43, and was 0.13 eV off on average (7% of the gap). That missed our marks, but beat predicting no change between like cases. Against 24 measured levels of transition metals placed likewise, HSE06 was 0.18 eV off on average (13% of the gap). That passed our check. Against 9 measured levels in insulators, which are less surely assigned, HSE06 gave a value for 7, and was 0.54 eV off on average (8% of the insulator's calculated gap), mostly too low. That missed our marks, but beat predicting no change between like cases. Against 36 measured valence offsets at insulators, HSE06 was 0.73 eV off on average (36% of their size), mostly too low. That missed our marks, but beat predicting no change between like cases. HSE06's isotropic hyperfine couplings were a median of 22% from 9 measured ones. That missed our marks, but beat predicting no change between like cases."], "members": [{"member": "5.4 Å into the amorphous SiO₂ from interface 2, GaN(1-100) under SiO₂ (at O264, which was bonded to two Si)", "note": "In HSE06 these two charges are never the lowest together.", "HSE06": 0.26, "HISS": 0.69, "TASK": -0.09, "r²SCAN": -0.21}, {"member": "4.3 Å into the amorphous SiO₂ from interface 2, GaN(1-100) under SiO₂ (at O209, which was bonded to two Si)", "note": "In HSE06 these two charges are never the lowest together. A cell of twice the area moves HSE06's energy of charge +2 by -0.23 eV, so the values aren't converged to better than that.", "HSE06": 1.82, "HISS": 2.2, "TASK": 1.78, "r²SCAN": 1.41}, {"member": "3.5 Å into the amorphous SiO₂ from interface 2, GaN(1-100) under SiO₂ (at O236, which was bonded to two Si)", "note": "In HSE06 these two charges are never the lowest together.", "HSE06": 1.54, "HISS": 2.13, "TASK": 0.8, "r²SCAN": 0.99}, {"member": "2.2 Å into the amorphous SiO₂ from interface 2, GaN(1-100) under SiO₂ (at O238, which was bonded to two Si)", "note": "In HSE06 these two charges are never the lowest together.", "HSE06": 0.94, "HISS": 1.34, "TASK": 0.62, "r²SCAN": 0.48}, {"member": "1.4 Å into the amorphous SiO₂ from interface 2, GaN(1-100) under SiO₂ (at O230, which was bonded to two Si)", "note": "In HSE06 these two charges are never the lowest together. In charge +1 the atoms ended in different forms in HSE06 and r²SCAN, so part of their difference is one of structure.", "HSE06": 1.17, "HISS": 1.64, "TASK": 0.76, "r²SCAN": 0.68}, {"member": "0.7 Å into the amorphous SiO₂ from interface 2, GaN(1-100) under SiO₂ (at O206, which was bonded to one Ga and one Si)", "note": "In HSE06 these two charges are never the lowest together. A cell of twice the area moves HSE06's energy of charge +2 by -0.37 eV and +1 by +0.18 eV, so the values aren't converged to better than that.", "HSE06": 1.06, "HISS": 1.44, "TASK": 0.83, "r²SCAN": 0.61}], "agreement": {"margin": 0.05, "HISS against HSE06": {"on_each_member's_sign": {"agree": 6, "disagree": 0}, "on_each_pair's_order": {"agree": 15, "disagree": 0}, "mean_difference": 0.442, "mean_absolute_difference_as_percent_of_the_mean_size": 39.0, "mean_absolute_difference_in_changes_between_members_as_percent_of_their_mean_size": 13.9}, "TASK against HSE06": {"on_each_member's_sign": {"agree": 5, "disagree": 1}, "on_each_pair's_order": {"agree": 12, "disagree": 1, "too_close_to_tell": 2}, "mean_difference": -0.348, "mean_absolute_difference_as_percent_of_the_mean_size": 30.8, "mean_absolute_difference_in_changes_between_members_as_percent_of_their_mean_size": 41.9}, "r²SCAN against HSE06": {"on_each_member's_sign": {"agree": 5, "disagree": 1}, "on_each_pair's_order": {"agree": 15, "disagree": 0}, "mean_difference": -0.472, "mean_absolute_difference_as_percent_of_the_mean_size": 41.7, "mean_absolute_difference_in_changes_between_members_as_percent_of_their_mean_size": 8.5}}}, {"quantity": "the formation energy of charge +2, in eV, with atoms exchanged with their elements and the Fermi level at the valence edge of GaN", "methods_and_checks": ["Plane-wave PAW DFT, with waves that fade out about a cutoff of 510 eV and end at 561, the one k-point (¼, ¼, ¼) and 0.01 eV of Gaussian smearing. The meta-GGA r²SCAN and the screened hybrid HSE06 each relaxed all the atoms, at a fixed lattice. Each cell is a periodic stack of 200 to 350 atoms or so, and a charge's images are corrected for in a model of layered dielectrics. Each charge has the lowest form that a search found near that site with the charge kept at the defect. Where a level lies outside the stack's gap, one of its charges is only metastable, and may lie several eV over a form that gives its carrier to the bands. A layer's band edges are calculated apart, in the same functional on a k-mesh, and lined up by the potential at its inner atoms. They are the bulk material's, and lack a thin layer's confinement, though a monolayer's are those of the lone sheet. A crystal's have r²SCAN's shift from spin–orbit coupling, which nothing else has, and a glass's lie in the tails of its bands. Against 10 measured levels of dangling bonds at Si and SiC under SiO₂, HSE06 was 0.58 eV off on average (28% of the gap). That failed our check, as it did no better between like cases than predicting no change. On Si its +1/0 levels were on average 0.31 eV too low (28%), and its 0/−1 levels 0.13 eV too high (12%). On SiC those of a C adatom over a second-layer C, which may not be the measured centre, were 2.01 eV too high (62%). On the hollow site, which was tried afterwards, its +1/0 level was 0.43 eV too low (13%), and its 0/−1 level 0.92 eV too high (28%). Against 46 measured levels of main-group defects in bulk crystals, placed in the middle of such stacks' channels, HSE06 gave a value for 43, and was 0.13 eV off on average (7% of the gap). That missed our marks, but beat predicting no change between like cases. Against 24 measured levels of transition metals placed likewise, HSE06 was 0.18 eV off on average (13% of the gap). That passed our check. Against 9 measured levels in insulators, which are less surely assigned, HSE06 gave a value for 7, and was 0.54 eV off on average (8% of the insulator's calculated gap), mostly too low. That missed our marks, but beat predicting no change between like cases. Against 36 measured valence offsets at insulators, HSE06 was 0.73 eV off on average (36% of their size), mostly too low. That missed our marks, but beat predicting no change between like cases. HSE06's isotropic hyperfine couplings were a median of 22% from 9 measured ones. That missed our marks, but beat predicting no change between like cases."], "members": [{"member": "5.4 Å into the amorphous SiO₂ from interface 2, GaN(1-100) under SiO₂ (at O264, which was bonded to two Si)", "HSE06": 4.02, "HISS": 3.85, "r²SCAN": 5.34}, {"member": "4.3 Å into the amorphous SiO₂ from interface 2, GaN(1-100) under SiO₂ (at O209, which was bonded to two Si)", "note": "A cell of twice the area moves HSE06's energy of charge +2 by -0.23 eV, so the values aren't converged to better than that.", "HSE06": 0.59, "HISS": 0.25, "r²SCAN": 1.86}, {"member": "3.5 Å into the amorphous SiO₂ from interface 2, GaN(1-100) under SiO₂ (at O236, which was bonded to two Si)", "HSE06": 1.84, "HISS": 1.33, "r²SCAN": 3.24}, {"member": "2.2 Å into the amorphous SiO₂ from interface 2, GaN(1-100) under SiO₂ (at O238, which was bonded to two Si)", "HSE06": 3.03, "HISS": 2.67, "r²SCAN": 4.29}, {"member": "1.4 Å into the amorphous SiO₂ from interface 2, GaN(1-100) under SiO₂ (at O230, which was bonded to two Si)", "note": "In charge +1 the atoms ended in different forms in HSE06 and r²SCAN, so part of their difference is one of structure.", "HSE06": 2.0, "HISS": 1.72, "r²SCAN": 3.49}, {"member": "0.7 Å into the amorphous SiO₂ from interface 2, GaN(1-100) under SiO₂ (at O206, which was bonded to one Ga and one Si)", "note": "A cell of twice the area moves HSE06's energy of charge +2 by -0.37 eV and +1 by +0.18 eV, so the values aren't converged to better than that.", "HSE06": 1.26, "HISS": 0.87, "r²SCAN": 2.53}], "agreement": {"margin": 0.05, "all methods": {"on_each_member's_sign": {"agree": 6, "disagree": 0}, "on_each_pair's_order": {"agree": 15, "disagree": 0}}, "HISS against HSE06": {"on_each_member's_sign": {"agree": 6, "disagree": 0}, "on_each_pair's_order": {"agree": 15, "disagree": 0}, "mean_difference": -0.342, "mean_absolute_difference_as_percent_of_the_mean_size": 16.1, "mean_absolute_difference_in_changes_between_members_as_percent_of_their_mean_size": 9.1}, "r²SCAN against HSE06": {"on_each_member's_sign": {"agree": 6, "disagree": 0}, "on_each_pair's_order": {"agree": 15, "disagree": 0}, "mean_difference": 1.34, "mean_absolute_difference_as_percent_of_the_mean_size": 62.9, "mean_absolute_difference_in_changes_between_members_as_percent_of_their_mean_size": 7.0}}}, {"quantity": "the formation energy of charge +1, in eV, with atoms exchanged with their elements and the Fermi level at the valence edge of GaN", "methods_and_checks": ["Plane-wave PAW DFT, with waves that fade out about a cutoff of 510 eV and end at 561, the one k-point (¼, ¼, ¼) and 0.01 eV of Gaussian smearing. The meta-GGA r²SCAN and the screened hybrid HSE06 each relaxed all the atoms, at a fixed lattice. Each cell is a periodic stack of 200 to 350 atoms or so, and a charge's images are corrected for in a model of layered dielectrics. Each charge has the lowest form that a search found near that site with the charge kept at the defect. Where a level lies outside the stack's gap, one of its charges is only metastable, and may lie several eV over a form that gives its carrier to the bands. A layer's band edges are calculated apart, in the same functional on a k-mesh, and lined up by the potential at its inner atoms. They are the bulk material's, and lack a thin layer's confinement, though a monolayer's are those of the lone sheet. A crystal's have r²SCAN's shift from spin–orbit coupling, which nothing else has, and a glass's lie in the tails of its bands. Against 10 measured levels of dangling bonds at Si and SiC under SiO₂, HSE06 was 0.58 eV off on average (28% of the gap). That failed our check, as it did no better between like cases than predicting no change. On Si its +1/0 levels were on average 0.31 eV too low (28%), and its 0/−1 levels 0.13 eV too high (12%). On SiC those of a C adatom over a second-layer C, which may not be the measured centre, were 2.01 eV too high (62%). On the hollow site, which was tried afterwards, its +1/0 level was 0.43 eV too low (13%), and its 0/−1 level 0.92 eV too high (28%). Against 46 measured levels of main-group defects in bulk crystals, placed in the middle of such stacks' channels, HSE06 gave a value for 43, and was 0.13 eV off on average (7% of the gap). That missed our marks, but beat predicting no change between like cases. Against 24 measured levels of transition metals placed likewise, HSE06 was 0.18 eV off on average (13% of the gap). That passed our check. Against 9 measured levels in insulators, which are less surely assigned, HSE06 gave a value for 7, and was 0.54 eV off on average (8% of the insulator's calculated gap), mostly too low. That missed our marks, but beat predicting no change between like cases. Against 36 measured valence offsets at insulators, HSE06 was 0.73 eV off on average (36% of their size), mostly too low. That missed our marks, but beat predicting no change between like cases. HSE06's isotropic hyperfine couplings were a median of 22% from 9 measured ones. That missed our marks, but beat predicting no change between like cases."], "members": [{"member": "5.4 Å into the amorphous SiO₂ from interface 2, GaN(1-100) under SiO₂ (at O264, which was bonded to two Si)", "HSE06": 5.14, "HISS": 5.18, "r²SCAN": 5.77}, {"member": "4.3 Å into the amorphous SiO₂ from interface 2, GaN(1-100) under SiO₂ (at O209, which was bonded to two Si)", "note": "A cell of twice the area moves HSE06's energy of charge +2 by -0.23 eV, so the values aren't converged to better than that.", "HSE06": 3.38, "HISS": 3.45, "r²SCAN": 4.0}, {"member": "3.5 Å into the amorphous SiO₂ from interface 2, GaN(1-100) under SiO₂ (at O236, which was bonded to two Si)", "HSE06": 4.48, "HISS": 4.34, "r²SCAN": 5.19}, {"member": "2.2 Å into the amorphous SiO₂ from interface 2, GaN(1-100) under SiO₂ (at O238, which was bonded to two Si)", "HSE06": 3.98, "HISS": 3.97, "r²SCAN": 4.62}, {"member": "1.4 Å into the amorphous SiO₂ from interface 2, GaN(1-100) under SiO₂ (at O230, which was bonded to two Si)", "note": "In charge +1 the atoms ended in different forms in HSE06 and r²SCAN, so part of their difference is one of structure.", "HSE06": 4.02, "HISS": 3.97, "r²SCAN": 4.69}, {"member": "0.7 Å into the amorphous SiO₂ from interface 2, GaN(1-100) under SiO₂ (at O206, which was bonded to one Ga and one Si)", "note": "A cell of twice the area moves HSE06's energy of charge +2 by -0.37 eV and +1 by +0.18 eV, so the values aren't converged to better than that.", "HSE06": 3.13, "HISS": 3.11, "r²SCAN": 3.77}], "agreement": {"margin": 0.05, "all methods": {"on_each_member's_sign": {"agree": 6, "disagree": 0}, "on_each_pair's_order": {"agree": 14, "disagree": 0, "too_close_to_tell": 1}}, "HISS against HSE06": {"on_each_member's_sign": {"agree": 6, "disagree": 0}, "on_each_pair's_order": {"agree": 14, "disagree": 0, "too_close_to_tell": 1}, "mean_difference": -0.0183, "mean_absolute_difference_as_percent_of_the_mean_size": 1.4, "mean_absolute_difference_in_changes_between_members_as_percent_of_their_mean_size": 9.9}, "r²SCAN against HSE06": {"on_each_member's_sign": {"agree": 6, "disagree": 0}, "on_each_pair's_order": {"agree": 14, "disagree": 0, "too_close_to_tell": 1}, "mean_difference": 0.652, "mean_absolute_difference_as_percent_of_the_mean_size": 16.2, "mean_absolute_difference_in_changes_between_members_as_percent_of_their_mean_size": 4.3}}}, {"quantity": "the formation energy of charge 0, in eV, with atoms exchanged with their elements", "methods_and_checks": ["Plane-wave PAW DFT, with waves that fade out about a cutoff of 510 eV and end at 561, the one k-point (¼, ¼, ¼) and 0.01 eV of Gaussian smearing. The meta-GGA r²SCAN and the screened hybrid HSE06 each relaxed all the atoms, at a fixed lattice. Each cell is a periodic stack of 200 to 350 atoms or so, and a charge's images are corrected for in a model of layered dielectrics. Each charge has the lowest form that a search found near that site with the charge kept at the defect. Where a level lies outside the stack's gap, one of its charges is only metastable, and may lie several eV over a form that gives its carrier to the bands. A layer's band edges are calculated apart, in the same functional on a k-mesh, and lined up by the potential at its inner atoms. They are the bulk material's, and lack a thin layer's confinement, though a monolayer's are those of the lone sheet. A crystal's have r²SCAN's shift from spin–orbit coupling, which nothing else has, and a glass's lie in the tails of its bands. Against 10 measured levels of dangling bonds at Si and SiC under SiO₂, HSE06 was 0.58 eV off on average (28% of the gap). That failed our check, as it did no better between like cases than predicting no change. On Si its +1/0 levels were on average 0.31 eV too low (28%), and its 0/−1 levels 0.13 eV too high (12%). On SiC those of a C adatom over a second-layer C, which may not be the measured centre, were 2.01 eV too high (62%). On the hollow site, which was tried afterwards, its +1/0 level was 0.43 eV too low (13%), and its 0/−1 level 0.92 eV too high (28%). Against 46 measured levels of main-group defects in bulk crystals, placed in the middle of such stacks' channels, HSE06 gave a value for 43, and was 0.13 eV off on average (7% of the gap). That missed our marks, but beat predicting no change between like cases. Against 24 measured levels of transition metals placed likewise, HSE06 was 0.18 eV off on average (13% of the gap). That passed our check. Against 9 measured levels in insulators, which are less surely assigned, HSE06 gave a value for 7, and was 0.54 eV off on average (8% of the insulator's calculated gap), mostly too low. That missed our marks, but beat predicting no change between like cases. Against 36 measured valence offsets at insulators, HSE06 was 0.73 eV off on average (36% of their size), mostly too low. That missed our marks, but beat predicting no change between like cases. HSE06's isotropic hyperfine couplings were a median of 22% from 9 measured ones. That missed our marks, but beat predicting no change between like cases."], "members": [{"member": "5.4 Å into the amorphous SiO₂ from interface 2, GaN(1-100) under SiO₂ (at O264, which was bonded to two Si)", "HSE06": 5.39, "HISS": 5.87, "r²SCAN": 5.56}, {"member": "4.3 Å into the amorphous SiO₂ from interface 2, GaN(1-100) under SiO₂ (at O209, which was bonded to two Si)", "note": "A cell of twice the area moves HSE06's energy of charge +2 by -0.23 eV, so the values aren't converged to better than that.", "HSE06": 5.21, "HISS": 5.65, "r²SCAN": 5.42}, {"member": "3.5 Å into the amorphous SiO₂ from interface 2, GaN(1-100) under SiO₂ (at O236, which was bonded to two Si)", "HSE06": 6.02, "HISS": 6.47, "r²SCAN": 6.18}, {"member": "2.2 Å into the amorphous SiO₂ from interface 2, GaN(1-100) under SiO₂ (at O238, which was bonded to two Si)", "HSE06": 4.92, "HISS": 5.31, "r²SCAN": 5.11}, {"member": "1.4 Å into the amorphous SiO₂ from interface 2, GaN(1-100) under SiO₂ (at O230, which was bonded to two Si)", "note": "In charge +1 the atoms ended in different forms in HSE06 and r²SCAN, so part of their difference is one of structure.", "HSE06": 5.19, "HISS": 5.61, "r²SCAN": 5.36}, {"member": "0.7 Å into the amorphous SiO₂ from interface 2, GaN(1-100) under SiO₂ (at O206, which was bonded to one Ga and one Si)", "note": "A cell of twice the area moves HSE06's energy of charge +2 by -0.37 eV and +1 by +0.18 eV, so the values aren't converged to better than that.", "HSE06": 4.19, "HISS": 4.56, "r²SCAN": 4.38}], "agreement": {"margin": 0.05, "all methods": {"on_each_member's_sign": {"agree": 6, "disagree": 0}, "on_each_pair's_order": {"agree": 14, "disagree": 0, "too_close_to_tell": 1}}, "HISS against HSE06": {"on_each_member's_sign": {"agree": 6, "disagree": 0}, "on_each_pair's_order": {"agree": 14, "disagree": 0, "too_close_to_tell": 1}, "mean_difference": 0.425, "mean_absolute_difference_as_percent_of_the_mean_size": 8.2, "mean_absolute_difference_in_changes_between_members_as_percent_of_their_mean_size": 7.1}, "r²SCAN against HSE06": {"on_each_member's_sign": {"agree": 6, "disagree": 0}, "on_each_pair's_order": {"agree": 14, "disagree": 0, "too_close_to_tell": 1}, "mean_difference": 0.182, "mean_absolute_difference_as_percent_of_the_mean_size": 3.5, "mean_absolute_difference_in_changes_between_members_as_percent_of_their_mean_size": 3.1}}}]}